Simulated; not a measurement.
{"formula": "Ca4BiNTe", "space_group": "Cmcm", "property": "surface energy and band edges", "of": {"face": "(0 1 0)", "termination": "2 Ca, with BiTe at 0.17 Å beneath it as cut"}, "method": {"name": "r²SCAN+rVV10 on a slab, with HSE06 for the band edges that are marked so", "program": "dft", "known_error": "In our tests on ten faces, ionisation energies were on average 0.4 eV off in HSE06 and 0.8 in r²SCAN, and up to 1.1 and 1.7 too low (MgO), and seven faces' affinities 0.3 and 0.4 eV off on average, and up to 0.9 and 1.2; the surface energy is untested."}, "notes": ["The cut breaks 4.4 Ca–Bi (3.21 Å) and 4.4 Ca–Te (3.26 Å) bonds per nm², for the two new faces together.", "The slab is bare and stoichiometric. A learned potential (PET-OMat) chose its cut and starting positions, from which r²SCAN+rVV10 relaxed it, with its middle held. A reconstruction may have been missed.", "The remaining notes are on the crystal's structure and ground state.", "Without spin–orbit coupling, the gap in r²SCAN+rVV10 of a compound of Pb, Bi or Po can be far wider than the real one, as it is in PbTe and Bi₂Te₃.", "With spin–orbit coupling a gap in r²SCAN+rVV10 is usually too narrow, so it needn't be nearer the real one than the gap without."], "structure": {"cell": {"a": 6.768, "b": 15.988, "c": 6.774}, "sites": [["Ca", "4c", 0, 0.0943, 0.25], ["Ca", "4c", 0, 0.4029, 0.25], ["Ca", "8d", 0.25, 0.25, 0], ["Bi", "4c", 0, 0.8936, 0.25], ["N", "4c", 0, 0.2515, 0.25], ["Te", "4c", 0, 0.6067, 0.25]], "relaxed_in": "r²SCAN+rVV10", "starting_structure": "a calculated one from the Alexandria database", "slab": {"atoms": 42, "thickness_A": 24.0, "surface_cell": {"a": 6.77, "b": 6.77, "gamma": 90.0}}}, "values": {"surface_energy_J_per_m2": 0.45, "ionisation_energy_eV": 3.73, "electron_affinity_eV": 2.78, "ionisation_energy_hse06_eV": 3.87, "electron_affinity_hse06_eV": 2.56, "gap_at_face_eV": 0.95, "tensile_surface_stress_averaged_over_directions_N_per_m": 0.5, "outer_atoms_move_out_from_slab_middle_A": {"Ca": -0.07}}, "ground_state": {"method": "r²SCAN+rVV10", "program": "dft", "energy_above_hull_meV_per_atom": 28, "magnetic_order": "none"}, "notes_on_the_results": {"notes": ["The values leave out spin–orbit coupling, which takes the crystal's gap from 0.95 to 0.57 eV, and can move both band edges."]}, "run_times": {"this_property": ["The learned potential PET-OMat, first guess at the structure, which DFT may not use (14 atoms): 8 s on 4 vCPUs (AMD EPYC).", "The learned potential PET-OMat, screening and relaxations of candidate slabs, 4 runs: from 8 s (at most 128 atoms) to 4.0 min (at most 128 atoms, 14 faces) on 16 vCPUs, summing to 6.3 min.", "r²SCAN+rVV10 relaxation in a fixed cell, 5 runs (cell with vacuum): from 29 s (42 atoms, 16 k-points, 2 steps) to 8.3 min (140 atoms, 4 k-points, 5 steps) on 16 vCPUs, summing to 15 min.", "r²SCAN+rVV10 relaxation in a fixed cell (210 atoms, 4 k-points, cell with vacuum, 6 steps): 6.2 min on 32 vCPUs (Intel Xeon).", "r²SCAN+rVV10 single point, 9 runs: from 15 s (14 atoms, 5×5×5 k-mesh) to 8.6 min (210 atoms, 4 k-points, cell with vacuum) on 16 vCPUs (Intel Xeon), summing to 22 min.", "r²SCAN+rVV10 single point, 2 runs: 29 s (14 atoms, 90 k-points) and 30 s (28 atoms, 9 k-points, cell with vacuum) on 4 vCPUs (Intel Xeon).", "r²SCAN+rVV10 single point with band energies, 3 runs (cell with vacuum): from 91 s (42 atoms, 25 k-points, bands at 16 k-points) to 30 min (210 atoms, 4 k-points, bands at 9 k-points) on 16 vCPUs (Intel Xeon), summing to 36 min.", "r²SCAN+rVV10 single point with band energies, 2 runs (14 atoms, bands at 1 k-point): 18 s (48 k-points) and 18 s (75 k-points) on 4 vCPUs (Intel Xeon).", "HSE06 single point with band energies (14 atoms, 48 k-points, bands at 2 k-points): 27 s on 16 vCPUs (AMD EPYC).", "HSE06 single point, 2 runs (cell with vacuum): 97 s (28 atoms, 9 k-points) and 8.2 min (70 atoms, 4 k-points) on 16 vCPUs (Intel Xeon).", "Together these used 27 vCPU-hours.", "These runs were for 3 cuts of its faces together."]}}